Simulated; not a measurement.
{"formula": "RbAgYCl6", "space_group": "C2", "property": "effective masses", "method": {"name": "r²SCAN+rVV10 without spin–orbit coupling or phonons, as the bare bands' conductivity masses, averaged over each edge's carriers at 300 K", "program": "The DFT code and BoltzTraP2 26.3.1"}, "notes": ["A carrier's mass is the harmonic mean over directions.", "The distance to the next band is the least at one k-point, among the states within 0.1 eV of the edge.", "The moments are held in their order, which a real crystal may have lost at 300 K. Another order, even of nearly the same energy, can halve or double a heavy mass.", "Values are capped at 50 mₑ. A heavier mass is only rough, and the interpolation's noise can make it far too light.", "The remaining notes are on the crystal's structure and ground state.", "Without a U, the gap in r²SCAN+rVV10 of a compound with moments on an open d shell can be several times too narrow.", "r²SCAN+rVV10 can choose the wrong magnetic order, or give one to a crystal that really has none."], "caution": "Some of these results are doubtful; see the notes after them.", "values": {"electron_mass_mₑ": 20, "electron_masses_by_direction_mₑ": {"along b": 9.2, "along a": 25, "normal to the ab plane": "over 50"}, "electron_density_of_states_mass_mₑ": 12, "effective_density_of_conduction_states_at_300_K_per_cm3": 9.9e+20, "distance_to_the_next_conduction_band_of_its_spin_eV": 4.16, "hole_mass_mₑ": 7.8, "hole_masses_by_direction_mₑ": {"along b": 3.0, "along a": 20, "normal to the ab plane": "over 50"}, "hole_density_of_states_mass_mₑ": 6.4, "effective_density_of_valence_states_at_300_K_per_cm3": 4.1e+20, "distance_to_the_next_valence_band_of_its_spin_eV": 0.2}, "structure": {"cell": {"a": 7.082, "b": 11.212, "c": 7.099, "beta": 94.46}, "sites": [["Rb", "2a", 0, 0, 0], ["Ag", "2b", 0, 0.3153, 0.5], ["Y", "2b", 0, 0.6617, 0.5], ["Cl", "4c", 0.124, 0.4749, 0.7139], ["Cl", "4c", 0.1815, 0.7952, 0.7456], ["Cl", "4c", 0.1865, 0.163, 0.6877]], "relaxed_in": "r²SCAN+rVV10", "starting_structure": "a calculated one from the Alexandria database"}, "ground_state": {"method": "r²SCAN+rVV10", "program": "dft", "energy_above_hull_meV_per_atom": 71, "magnetic_order": "antiferromagnetic", "kind_of_order_is_decided_in_this_method": false}, "notes_on_the_results": {"notes": ["Electrons: 9.17 mₑ along b, 24.9 along a and 1500 normal to the ab plane, with a harmonic mean of 20.0. Their density-of-states mass, with all bands and valleys, is 11.6 mₑ. At the edge's own wavevector, the next band of its spin lies 4.39 eV higher. Among the states within 0.1 eV of the edge, that vertical distance falls to about 4.16 eV.", "Holes: 3.01 mₑ along b, 20.3 along a and 2000 normal to the ab plane, with a harmonic mean of 7.84. Their density-of-states mass, with all bands and valleys, is 6.42 mₑ. At the edge's own wavevector, the next band of its spin lies 0.27 eV lower. Among the states within 0.1 eV of the edge, that vertical distance falls to about 0.20 eV.", "The gap of these bands, 0.64 eV, is well under HSE06's, 1.62, so their edges may be other states than the real ones, or have other shapes.", "The magnetic cell is twice as large as the crystal's primitive cell. That folds the bands, so the next band can be the same one, brought from another wavevector.", "The remaining notes are on the crystal's structure and ground state.", "The magnetic order is undecided, since the lowest states are too close to rank with confidence.", "The gap depends on the order: in r²SCAN+rVV10 and on the same k-points, another state, with a net moment of 1.0 μB per formula unit, has a gap that is 0.06 eV narrower."], "on_the_method": {"known_error": "We have no test on magnets or on bands as narrow as its electrons' and holes', whose masses depend strongly on the functional, and whose real carriers often hop as small polarons."}}, "run_times": {"this_property": ["r²SCAN+rVV10 single point with band energies, 4 runs (18 atoms, 64 k-points, spin-polarised): from 40 s (bands at 33 k-points) to 3.0 min (bands at 320 k-points) on 16 vCPUs, summing to 7.9 min.", "BoltzTraP2, band interpolation and Boltzmann transport (18 atoms, 8 bands, 153 irreducible k-points): 4 s on 4 vCPUs (Intel Xeon).", "Together these used 2.1 vCPU-hours."]}}